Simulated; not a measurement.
{"formula": "Ga(NO2)(NO3)4", "space_group": "I-4", "property": "effective masses", "method": {"name": "r²SCAN+rVV10 without spin–orbit coupling or phonons, as the bare bands' conductivity masses, averaged over each edge's carriers at 300 K", "program": "The DFT code and BoltzTraP2 26.3.1"}, "notes": ["A carrier's mass is the harmonic mean over directions.", "The distance to the next band is the least at one k-point, among the states within 0.1 eV of the edge.", "A density-of-states mass gives the effective density of states at 300 K, and can lie under the conductivity mass where a band isn't parabolic.", "Values are capped at 50 mₑ. A heavier mass is only rough, and the interpolation's noise can make it far too light.", "Coordinates of k are in the reciprocal axes of the conventional cell.", "The remaining notes are on the crystal's structure and ground state.", "A real form can lie above another if it is made at high pressure or temperature. DFT can also misrank two forms, as r²SCAN puts rutile above anatase, and hcp Co above bcc.", "In a crystal of molecules, the gap in r²SCAN+rVV10 was typically 35 to 45% narrower than by G₀W₀ in our tests."], "caution": "Some of these results are doubtful; see the notes after them.", "values": {"electron_mass_mₑ": "over 50", "electron_masses_by_direction_mₑ": {"in the ab plane": "over 50", "along c": 41}, "electron_density_of_states_mass_mₑ": 40, "effective_density_of_conduction_states_at_300_K_per_cm3": 6.3e+21, "conduction_bottom_at": "Γ", "distance_to_the_next_conduction_band_eV": 0.0, "hole_mass_mₑ": 19, "hole_masses_by_direction_mₑ": {"in the ab plane": 19, "along c": 20}, "hole_density_of_states_mass_mₑ": 13, "effective_density_of_valence_states_at_300_K_per_cm3": 1.2e+21, "valence_top_at": "zone-boundary point k = (1, 0, 0)", "distance_to_the_next_valence_band_eV": 0.01}, "structure": {"cell": {"a": 9.144, "c": 5.749}, "sites": [["Ga", "2a", 0, 0, 0], ["N", "2c", 0, 0.5, 0.25], ["N", "8g", 0.1613, 0.1591, 0.2965], ["O", "4f", 0, 0.5, 0.0558], ["O", "8g", 0.0357, 0.1682, 0.1781], ["O", "8g", 0.0398, 0.7776, 0.6978], ["O", "8g", 0.2025, 0.271, 0.387]], "relaxed_in": "r²SCAN+rVV10", "starting_structure": "a measured one from the Crystallography Open Database"}, "ground_state": {"method": "r²SCAN+rVV10", "program": "dft", "energy_above_hull_meV_per_atom": 6, "magnetic_order": "none"}, "notes_on_the_results": {"notes": ["Electrons, whose edge lies at Γ: 260 mₑ in the ab plane and 41.1 along c, with a harmonic mean of 94. Their density-of-states mass, with all bands and valleys, is 39.6 mₑ. Two bands meet at the edge, to within 5 meV.", "The gap of these bands, 2.27 eV, is well under HSE06's with spin–orbit coupling, 3.81, so their edges may be other states than the real ones, or have other shapes.", "The remaining notes are on the crystal's structure and ground state.", "Its volume ends 9% smaller than in the measured structure from which it began. The calculation leaves out thermal and zero-point expansion.", "The crystal lies 6 meV per atom above another structure of this formula, a measured one (COD 4321398) in space group C2."], "on_the_method": {"known_error": "We have no test on crystals of molecules or on bands as narrow as its electrons' and holes', whose masses depend strongly on the functional, and whose real carriers often hop as small polarons."}}, "run_times": {"this_property": ["r²SCAN+rVV10 single point with band energies, 4 runs (20 atoms, 45 k-points): from 11 s (bands at 42 k-points) to 79 s (bands at 320 k-points) on 16 vCPUs, summing to 2.4 min.", "BoltzTraP2, band interpolation and Boltzmann transport (20 atoms, 6 bands, 181 irreducible k-points): 5 s on 4 vCPUs (Intel Xeon).", "Together these used 38 vCPU-minutes."]}}